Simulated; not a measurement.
{"formula": "MnFeP2", "space_group": "Pmc2_1", "property": "electric field gradients and quadrupole couplings", "method": {"name": "r²SCAN", "program": "dft", "known_error": "In our tests on 74 crystals, none a known magnet or with a U, 83 quadrupole couplings lay typically 10% from the measured ones, but small ones can be far off, and in four salts with nearly degenerate d orbitals Fe's Mössbauer splittings were mostly 1.6 to 3 times too large."}, "notes": ["The gradients are for atoms at rest. Vzz is the tensor's principal value of largest size. A coupling is the size of eQVzz/h, for the isotope's tabulated quadrupole moment Q (Stone, IAEA, INDC(NDS)-0833, 2021). A site's number counts its element's sites in the structure's order.", "The gradients are those of the magnetic state, whose order, uneven filling of the orbitals or slight distortion can give a site a gradient or an asymmetry that the structure's symmetry forbids. Where it makes a site's atoms differ, the largest is given. An NQR line leaves out the hyperfine field of that order, which would split it.", "The remaining notes are on the crystal's structure and ground state.", "r²SCAN puts the magnetic metals Cr, Fe and Co too low in energy beside many of their compounds, so one that has been made can seem unstable, most of all where that element is among its competing phases.", "r²SCAN can give a metal moments that are too large, or that the real one lacks, and can choose the wrong order."], "caution": "Some of these results are doubtful; see the notes after them.", "values": {"sites": {"Mn": {"Vzz_1e21_V_per_m2": 2.3, "asymmetry": 0.92, "Vzz_axis": "along a", "isotope": "55Mn", "quadrupole_coupling_size_MHz": 18.4, "highest_NQR_line_MHz": 4.93}, "Fe": {"Vzz_1e21_V_per_m2": -5.37, "asymmetry": 0.66}, "P1": {"Vzz_1e21_V_per_m2": -4.34, "asymmetry": 0.64}, "P2": {"Vzz_1e21_V_per_m2": -4.46, "asymmetry": 0.55}}}, "structure": {"cell": {"a": 3.168, "b": 5.792, "c": 5.163}, "sites": [["Mn", "2a", 0, 0.0458, 0], ["Fe", "2b", 0.5, 0.4452, -0.0047], ["P", "2a", 0, 0.3271, 0.6898], ["P", "2b", 0.5, 0.1858, 0.3104]], "relaxed_in": "r²SCAN", "starting_structure": "a calculated one from the Materials Project"}, "ground_state": {"method": "r²SCAN", "program": "dft", "energy_above_hull_meV_per_atom": 4, "magnetic_order": "antiferromagnetic"}, "notes_on_the_results": {"notes": ["By Löwdin's projections, Mn's d orbitals hold 5.98 electrons, and dxy + dx²−y² − (dxz + dyz)/2 − dz² is +0.01, with z along the axis of Vzz. These counts move charge from anions to cations, so they compare only between sites with like neighbours, and to about 0.03 electron. A positive imbalance makes Vzz more positive, but uneven p orbitals, which aren't counted, often outweigh it.", "At Fe, P1 and P2, a coarser mesh of k-points may change the gradient by up to a quarter, or by 0.04 × 10²¹ V/m² where it is small.", "Where the asymmetry is near 1, Vzz's sign and axis say little."]}, "run_times": {"this_property": ["r²SCAN single point with electric field gradients, 2 runs (16 atoms, spin-polarised): 54 s (462 k-points) and 73 s (960 k-points) on 16 vCPUs (AMD EPYC).", "r²SCAN single point (16 atoms, 462 k-points, spin-polarised): 53 s on 16 vCPUs (AMD EPYC).", "Together these used 48 vCPU-minutes."]}}